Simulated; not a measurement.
{"conductor": "Al3Lu (L12)", "grain_boundary": "asymmetric 48.2° boundary (5 -7 1)/(-1 -1 1) (Σ15)", "series": ["Asymmetric high-angle grain boundaries in Al3Lu (L12)", "The asymmetric 48.2° boundary (5 -7 1)/(-1 -1 1) (Σ15) in cubic conductors"], "method_of_the_energies": "Plane-wave PAW DFT in our DFT code, at 0 K, without vibrations or spin–orbit coupling. The periodic cell has 256 atoms, and two boundaries about 16 Å apart, which an inversion makes alike. r²SCAN relaxed its atoms (to 0.015 eV/Å, on a coarser mesh, and without the program's test for saddles) and its third vector. The energies are single points on a mesh of 16 k-points in the whole zone, in a single layer along the normal, with a Gaussian smearing of 0.15 eV extrapolated to none, and with the search for lower electronic states on. Those in PBEsol and RPBE are on r²SCAN's structures, scaled evenly to each method's own bulk volume. The plane waves fade out smoothly around 450 eV in r²SCAN, 450 eV in PBEsol and 450 eV in RPBE. The boundary's energy is the excess over the perfect crystal, on the same k-points in the plane, so that much of their error cancels.", "method_of_the_resistance": "Landauer transmission at zero bias between two semi-infinite perfect crystals, from plane-wave PAW DFT in our DFT code, in r²SCAN, PBEsol and LAK (the meta-GGA of Lebeda, Aschebrock and Kümmel), all on one structure. The junction's potential comes from a slab of 372 atoms, with about 15 Å or more of each crystal, k-points that span 38 Å or more, a Gaussian smearing of 0.1 eV and no search for lower electronic states. Each crystal's potential comes from a bulk run of its own. The plane waves fade out smoothly around 300 eV in r²SCAN, 300 eV in PBEsol and 570 eV in LAK. The conductance per area, G, is averaged over the electrons' energies at 300 K, with the atoms at rest, and is summed over 42 inequivalent k-points in r²SCAN, on a fixed mesh of 10×8. With G₁ and G₂ the perfect crystals' ballistic conductances, the specific resistance is 1/G − (1/G₁ + 1/G₂)/2, a formula that takes the arriving electrons' directions to be randomised. 1 fΩ m² is 10⁻¹⁵ Ω m². The junction is one boundary of the periodic cell, cut midway to the next on each side, and not relaxed again. The program's second, refined self-consistent run was left out.", "structure_found_by": "Learned potentials only proposed the structures. 4 independent searches, and one more from their best, made 21,135 trials on the learned NEP89 and PET-MAD-XS, many with annealing, that varied the grains' slide and the boundary's number of atoms, and exchanged unlike atoms, at the crystal's own composition. The learned PET-MAD ranked the best, and another learned potential annealed the lowest again. r²SCAN relaxed 24 candidates, and this is the lowest that ended soundly, as the relaxation's mesh ranked them. No larger repeat was tried, and the search kept the boundary to a layer about 10 Å thick.", "tests": "These tests began from our usual meshes, which have a single layer of k-points along the normal. We tested one randomly drawn high-angle boundary in each of nine conductors, in r²SCAN. Grains about 1.7 times as thick changed the energy by at most 3%. Outside MoSi2, they changed the resistance by 4% in Cu and by under 2% in the rest. In six, 18 Å of each crystal in place of 11, and a finer sum over k-points, each changed the resistance by under 1%. MoSi2's changed by 7% with a longer slab and by 2% with a finer sum. Searches twice as long, from other seeds, changed the energy by at most 1.9% for eight boundaries in elemental metals and eight in compounds, but two of their resistances by 5 and 9%. For one boundary each in CoAl, RhAl, IrAl, NiSi and NiSi2, 22 Å of each crystal in place of 15 changed the resistance by at most 0.4%, though a crystal's potential had strayed by up to 0.5 eV. On 15 ordered grain boundaries in 11 conductors, 25 Å of each crystal in the slab changed the resistance by at most 0.5%. As a second code, SIESTA with TBtrans repeated 21 of our smaller general boundaries and faults in PBEsol, on the same structures and by the same formula. Of those, 9 had guests, and all were drawn at random. Our DFT code's whole resistance differed from SIESTA's by a median 0.9%, and by at most 19%.", "lab_check": "We found no usable measurement of the resistance of a boundary or fault in such a compound. On elemental metals' clean boundaries this method missed its lab check, as in earlier studies, since real polycrystals resisted up to several times as much. These energies haven't been compared with measurements.", "geometry": {"chosen": "At random, from the boundaries with unlike planes on the two sides that fit a small periodic cell, are turned by over 15° and lie over 10° from a symmetric one, leaving out those near Σ3 to Σ11. It stands for a general boundary, but isn't a draw from a real film's.", "lower grain": {"plane": "(5 -7 1)", "along_x": "[-1 -1 -2]"}, "upper grain": {"plane": "(-1 -1 1)", "along_x": "[-1 -1 -2]"}, "disorientation_deg": 48.2, "that_smallest_equivalent_rotation's_axis_from_the_boundary's_normal_deg": 39, "sigma": 15, "largest_strain_of_either_grain_in_the_plane_percent": 0.0, "r²SCAN_lattice_constants_A": [4.16, 4.16, 4.16]}, "energy_J_m2": {"r²SCAN": 0.96, "PBEsol": 0.95, "RPBE": 0.75}, "resistance": {"r²SCAN": {"specific_resistance_fOhm_m2": 1.99, "conductance_per_fOhm_m2": 0.2632, "perfect_crystal's_ballistic_conductance_per_fOhm_m2": {"lower grain": 0.565, "upper grain": 0.542}, "percent_of_channels_reflected": {"lower grain": 53.5, "upper grain": 51.5}, "percent_that_must_reflect_for_want_of_a_channel_at_the_same_wavevector_of_this_cell": {"lower grain": 9.0, "upper grain": 6.0}, "change_in_the_resistance_on_every_other_k_point_percent": -0.3}, "PBEsol": {"specific_resistance_fOhm_m2": 1.94, "conductance_per_fOhm_m2": 0.274, "perfect_crystal's_ballistic_conductance_per_fOhm_m2": {"lower grain": 0.595, "upper grain": 0.573}, "percent_of_channels_reflected": {"lower grain": 54.0, "upper grain": 52.1}, "percent_that_must_reflect_for_want_of_a_channel_at_the_same_wavevector_of_this_cell": {"lower grain": 9.0, "upper grain": 5.0}, "change_in_the_resistance_on_every_other_k_point_percent": -1.3}, "LAK": {"specific_resistance_fOhm_m2": 1.99, "conductance_per_fOhm_m2": 0.2629, "perfect_crystal's_ballistic_conductance_per_fOhm_m2": {"lower grain": 0.562, "upper grain": 0.54}, "percent_of_channels_reflected": {"lower grain": 53.2, "upper grain": 51.3}, "percent_that_must_reflect_for_want_of_a_channel_at_the_same_wavevector_of_this_cell": {"lower grain": 9.0, "upper grain": 5.0}, "change_in_the_resistance_on_every_other_k_point_percent": 0.2}}, "its_range_across_methods_as_percent_of_their_mean": 2.9, "resistivity_that_one_such_boundary_across_a_line_every_10_nm_would_add_uOhm_cm": {"r²SCAN": 19.9, "PBEsol": 19.4, "LAK": 19.9}, "resistance_over_that_of_a_wall_that_scatters_every_electron_at_random": {"r²SCAN": 1.1, "PBEsol": 1.1, "LAK": 1.1}, "copper_by_the_same_methods": {"of": "the same boundary", "specific_resistance_fOhm_m2": {"r²SCAN": 0.229, "PBEsol": 0.229, "LAK": 0.236}, "this_one's_over_that": {"r²SCAN": 8.7, "PBEsol": 8.5, "LAK": 8.4}}, "another_form_of_this_boundary": {"about": "In r²SCAN, the highest form on which one of the searches ended, as the relaxation's mesh ranked them.", "energy_J_m2": 0.98, "specific_resistance_fOhm_m2": 2.14}, "the_boundary": {"about": "In r²SCAN, against the perfect crystal with as many atoms. An atom is disturbed if its dozen or so nearest neighbours lie, as a root mean square, over 0.29 Å from their places on either side, where one of the wrong element counts as missing.", "repeat's_area_A2": 149.9, "excess_volume_A3_per_A2": 0.33, "disturbed_atoms_per_nm2": 32.0, "thickness_of_their_layer_A": 7.8, "change_in_pairs_within_3.55_A_per_nm2": {"Al–Al": -8.0, "Al–Lu": -4.7, "Lu–Lu": 2.0}, "shortest_distances_A": {"Al–Al": {"here": 2.55, "in_the_bulk": 2.94}, "Al–Lu": {"here": 2.75, "in_the_bulk": 2.94}, "Lu–Lu": {"here": 3.22, "in_the_bulk": 4.16}}, "roomiest_hole's_distance_to_its_atoms_A": {"here": 2.43, "in_the_bulk": 2.08}}, "structure": {"repeat_in_the_plane_A": [[10.1897, 0.0, 0.0], [5.0948, 14.7075, 0.0]], "lower_crystal": {"fills_the_heights_below_A": 0.0, "vectors_A": [[-10.1897, 0.0, 0.0], [5.0949, -14.7075, 0.0], [-3.3966, -2.3532, 0.4803]], "atoms_A": [["Lu", 11.888, 8.825, 1.201], ["Al", 9.341, 8.53, -0.24], ["Al", 10.19, 11.178, 0.721], ["Al", 9.341, 9.119, 2.642]]}, "atoms_between_A": [["Al", 5.957, 6.144, 0.206], ["Al", 11.033, 6.169, 0.224], ["Al", 13.587, 13.541, 0.229], ["Lu", 8.492, 13.53, 0.256], ["Al", 7.639, 3.805, 0.723], ["Al", 2.538, 3.794, 0.723], ["Lu", 5.104, 11.203, 0.727], ["Al", 10.196, 11.2, 0.736], ["Lu", 11.886, 8.832, 1.173], ["Al", 9.334, 1.468, 1.207], ["Al", 4.238, 1.454, 1.224], ["Al", 6.807, 8.855, 1.235], ["Lu", 8.513, 6.459, 1.642], ["Al", 11.027, 13.84, 1.695], ["Al", 5.947, 13.834, 1.7], ["Al", 3.39, 6.467, 1.711], ["Lu", 5.083, 4.093, 2.145], ["Al", 10.184, 4.097, 2.161], ["Al", 12.749, 11.479, 2.178], ["Al", 7.65, 11.47, 2.216], ["Al", 4.27, 9.115, 2.588], ["Al", 6.762, 1.753, 2.648], ["Al", 9.346, 9.14, 2.659], ["Lu", 1.678, 1.747, 2.691], ["Al", 5.931, 6.802, 2.946], ["Al", 11.091, 6.75, 3.111], ["Lu", 13.569, 14.133, 3.12], ["Al", 8.489, 14.136, 3.222], ["Al", 7.599, 4.432, 3.616], ["Al", 2.539, 4.399, 3.622], ["Al", 5.151, 11.829, 3.625], ["Lu", 10.204, 11.795, 3.63], ["Al", 11.885, 9.44, 4.067], ["Al", 9.309, 2.052, 4.083], ["Al", 4.203, 2.021, 4.163], ["Lu", 6.825, 9.421, 4.245], ["Al", 8.615, 7.098, 4.441], ["Al", 10.982, 14.42, 4.638], ["Lu", 3.475, 7.077, 4.64], ["Al", 5.939, 14.375, 4.676], ["Al", 5.054, 4.563, 5.028], ["Lu", 10.11, 4.675, 5.04], ["Al", 12.739, 12.103, 5.065], ["Al", 7.692, 12.126, 5.1], ["Al", 4.108, 9.889, 5.155], ["Lu", 6.8, 2.336, 5.527], ["Al", 6.257, 6.917, 5.543], ["Al", 1.619, 2.319, 5.602], ["Al", 9.502, 9.744, 5.636], ["Al", 10.969, 7.468, 5.836], ["Al", 8.485, 0.031, 6.02], ["Al", 2.575, 4.802, 6.337], ["Lu", 3.326, 0.045, 6.347], ["Lu", 5.172, 12.167, 6.62], ["Al", 10.158, 12.253, 6.746], ["Al", 7.599, 4.8, 6.869], ["Al", 4.314, 2.858, 7.107], ["Lu", 12.217, 9.971, 7.116], ["Al", 9.283, 2.58, 7.145], ["Al", 5.225, 8.764, 7.219], ["Al", 7.486, 10.416, 7.258], ["Lu", 8.33, 7.57, 7.332], ["Al", 6.009, 0.23, 7.396], ["Al", 4.971, 5.777, 7.429], ["Al", 0.512, 0.284, 7.445], ["Al", 2.722, 7.19, 7.597], ["Al", 12.681, 12.876, 7.653], ["Al", 10.593, 5.613, 7.684], ["Lu", 1.747, 2.838, 8.587], ["Al", 6.932, 2.807, 8.986], ["Al", 9.542, 13.181, 9.399], ["Al", 4.51, 10.275, 9.473], ["Lu", 9.554, 10.223, 9.529], ["Al", 6.988, 11.751, 9.538], ["Al", 6.966, 5.878, 9.547], ["Al", 7.117, 14.523, 9.573], ["Al", 4.338, 4.295, 9.633], ["Lu", 4.495, 1.369, 9.658], ["Al", 7.019, 8.77, 9.663], ["Al", 9.405, 1.431, 9.678], ["Lu", 14.636, 13.185, 9.753], ["Al", 7.062, -0.011, 9.769], ["Lu", 9.357, 4.336, 9.786], ["Al", 12.068, 8.705, 9.788], ["Al", 12.146, 11.531, 9.812], ["Al", 12.13, 5.695, 9.822], ["Lu", 4.474, 7.323, 9.822], ["Al", 9.624, 7.274, 9.845], ["Lu", 6.192, 4.305, 11.984], ["Al", 3.603, 2.864, 12.014], ["Al", 8.676, 11.675, 12.016], ["Lu", 1.063, 1.388, 12.025], ["Lu", 6.131, 10.218, 12.045], ["Al", 8.695, 14.637, 12.058], ["Al", 6.158, 13.162, 12.066], ["Lu", 11.211, 13.148, 12.074], ["Al", 11.247, 4.306, 12.081], ["Al", 8.704, 8.775, 12.096], ["Al", 13.785, 11.685, 12.102], ["Al", 6.135, 1.375, 12.103], ["Al", 11.183, 10.207, 12.116], ["Al", 6.173, 7.27, 12.131], ["Al", 3.592, 8.772, 12.134], ["Al", 8.694, 5.827, 12.135], ["Al", 13.799, 14.611, 12.136], ["Al", 3.647, 5.799, 12.145], ["Al", 8.714, 2.839, 12.15], ["Lu", 11.27, 7.261, 12.187], ["Lu", 7.851, 13.158, 14.461], ["Al", 7.854, 10.22, 14.466], ["Al", 5.307, 2.859, 14.466], ["Al", 2.75, 1.385, 14.472], ["Lu", 2.766, 4.317, 14.481], ["Al", 10.39, 14.63, 14.483], ["Al", 10.384, 11.689, 14.484], ["Al", 5.325, 5.782, 14.493], ["Al", 5.309, 8.752, 14.494], ["Al", 5.309, 14.629, 14.496], ["Al", 5.301, 11.685, 14.5], ["Lu", 12.929, 10.219, 14.5], ["Al", 10.406, 2.84, 14.504], ["Al", 7.844, 4.322, 14.51], ["Al", 12.931, 13.154, 14.513], ["Lu", 7.847, 1.381, 14.517], ["Lu", 7.864, 7.272, 14.522], ["Al", 10.396, 8.741, 14.525], ["Al", 10.402, 5.782, 14.53], ["Al", 2.776, 7.269, 14.531]], "upper_crystal": {"fills_the_heights_above_A": 15.701, "vectors_A": [[0.0, 5.883, 0.0], [-5.0948, -2.9415, 0.0], [1.6983, 2.9415, 2.4017]], "atoms_A": [["Lu", 6.156, 10.213, 19.304], ["Al", 3.609, 8.743, 19.304], ["Al", 4.458, 10.213, 16.902], ["Al", 3.609, 11.684, 19.304]]}}, "notes_on_the_results": {"doubts": ["In r²SCAN another form, within 0.02 J/m² of this one, resists 7% more."]}, "run_times": ["r²SCAN relaxation of the bulk, in our DFT code (4 atoms): 10 s on one H100.", "search for the boundary's low forms, on the learned potentials NEP89, PET-MAD-XS and PET-MAD, 5 runs: 6,201 to 6,261 s each on 32 vCPUs (AMD EPYC, Intel Xeon).", "anneals by molecular dynamics, and relaxations with a learned potential, and not DFT, 3 runs (248 to 260 atoms): 642 to 787 s each on one shared H100.", "r²SCAN relaxation of a form of the boundary, in our DFT code, 24 runs (240 to 268 atoms): 11 to 22 s each on one H100.", "r²SCAN single points of the grains' perfect crystals, in our DFT code, 2 runs (4 atoms): 7 to 11 s each on one H100.", "r²SCAN single point of the bicrystal, in our DFT code, 2 runs (248 to 256 atoms): 30 to 31 s each on one H100.", "PBEsol relaxation of the bulk, in our DFT code (4 atoms): 11 s on 16 vCPUs (Intel Xeon).", "PBEsol single point of the bicrystal, in our DFT code (256 atoms): 23 s on one H100.", "PBEsol single points of the grains' perfect crystals, in our DFT code (4 atoms): 11 s on one H100.", "RPBE relaxation of the bulk, in our DFT code (4 atoms): 8 s on 16 vCPUs (AMD EPYC).", "RPBE single point of the bicrystal, in our DFT code (256 atoms): 25 s on one H100.", "RPBE single points of the grains' perfect crystals, in our DFT code (4 atoms): 12 s on one H100.", "r²SCAN transmission in our DFT code, 2 runs (372 to 380 atoms): 205 to 245 s each on one H100.", "PBEsol transmission in our DFT code (372 atoms): 244 s on one H100.", "LAK transmission in our DFT code (372 atoms): 680 s on one H100."]}